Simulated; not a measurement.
{"formula": "Co12Zn2P7", "space_group": "P-6", "property": "orbital make-up of the electronic states", "method": {"name": "r²SCAN, with Löwdin's projections of the states", "program": "our DFT code", "known_error": "In our tests on 61 crystals, our DFT code and VASP agreed within 0.05 eV on a centre and 1 point on a share nine times in ten, but another choice of orbitals often changes a share by 10 to 60% of itself, and typically moves a centre by 0.1 eV, or by 0.3 for an early metal's d and 0.7 for a metal's p."}, "notes": ["Our DFT code projects the states on free atoms' orbitals, made orthogonal by Löwdin's method, and our own script averages over energy, so counts and shares are approximate.", "A shell's centre is the mean energy of the middle 80% of its filled states, over all its element's atoms, and its marks are the means around their 10% and 90% points. Its count includes its share of the bonds, so a formally empty shell has one too.", "In our tests against measurement (in arXiv:1505.05245 and arXiv:2007.11150), r²SCAN put the d states of Zn and Cd 1.6 to 3.2 eV too high.", "Energies are from the Fermi level, and states are counted down to −12 eV, or −17 for Zn 3d and P 3p. A shell may have gaps between its marks, so its centre is a mean and needn't be a level. Weight in a distant band can pull a mark far out, and the centre too.", "Densities of states are of both spins, and are converged to about 5%, except beside narrow peaks and in dips. Those at the Fermi level are averaged over about 0.1 eV, so beside a steep edge they take in its tail.", "The rest of the states lies in shells that aren't named, such as most elements' outer s, or in no orbital, as between the atoms. Most metals' empty p shells aren't projected on, so their neighbours' counts and shares take in part of that weight.", "The remaining notes are on the crystal's structure and ground state.", "r²SCAN puts the magnetic metals Cr, Fe and Co too low in energy beside many of their compounds, so one that has been made can seem unstable, most of all where that element is among its competing phases.", "r²SCAN can give a metal moments that are too large, or that the real one lacks, and can choose the wrong order."], "caution": "The crystal's structure or ground state is in some doubt; see the notes after the results.", "values": {"filled_shells": {"Co 3d": {"electrons_per_atom": 8.0, "centre_eV": -2.3, "lower_mark_eV": -5.0, "upper_mark_eV": -0.8}, "Zn 3d": {"electrons_per_atom": 10.0, "centre_eV": -7.95, "lower_mark_eV": -8.3, "upper_mark_eV": -7.2}, "P 3p": {"electrons_per_atom": 3.8, "centre_eV": -5.78, "lower_mark_eV": -8.0, "upper_mark_eV": -3.0}}, "states_at_the_fermi_level_per_eV_per_atom": 0.36, "mean_states_per_eV_per_atom_in_ranges_from_the_fermi_level": {"−1.5 to 0 eV": 1.06, "−0.3 to 0 eV": 0.33, "0 to 0.3 eV": 0.55, "0 to 1.5 eV": 0.54}, "shares_at_the_fermi_level_percent": {"Co 3d": 82, "P 3p": 10, "the rest": 8}, "states_at_the_fermi_level_per_eV_per_atom_of_its_element": {"Co 3d": 0.52, "Zn 3d": 0.004, "P 3p": 0.1}}, "structure": {"cell": {"a": 8.967, "c": 3.339}, "sites": [["Co", "3j", 0.1164, 0.4105, 0], ["Co", "3j", 0.3951, 0.2097, 0], ["Co", "3k", 0.044, 0.782, 0.5], ["Co", "3k", 0.5345, 0.0914, 0.5], ["Zn", "1a", 0, 0, 0], ["Zn", "1d", "1/3", "2/3", 0.5], ["P", "1e", "2/3", "1/3", 0], ["P", "3j", 0.0708, 0.6272, 0], ["P", "3k", 0.2619, 0.0369, 0.5]], "relaxed_in": "r²SCAN", "starting_structure": "a guess, made by putting other elements into another crystal's structure, and relaxing or resizing it with learned potentials"}, "ground_state": {"method": "r²SCAN", "program": "our DFT code", "energy_above_hull_meV_per_atom": 42, "magnetic_order": "ferromagnetic", "kind_of_order_is_decided_in_this_method": false}, "notes_on_the_results": {"notes": ["Within 1.5 eV of the Fermi level the density of states, per eV and atom and averaged over about 0.1 eV, is highest (2.17) at −1.30 eV. It stays above half of that from −2.23 to −0.98 eV, which reaches beyond those 1.5 eV. Within 1.5 eV of the Fermi level it is lowest (0.30) at −0.10 eV.", "The remaining notes are on the crystal's structure and ground state.", "The magnetic order is undecided, since the lowest states are too close to rank with confidence."]}, "run_times": {"this_property": ["Our DFT code, r²SCAN single point with density of states (21 atoms, 275 k-points, 1,620-point k-mesh for the density of states, spin-polarised): 5.8 min on 16 vCPUs (Intel Xeon)."]}}